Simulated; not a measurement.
{"series": "Ions by the loss of H from BH(OH)ₙ, in the gas", "what_changes": "the number of OH ligands, n", "about": "These values are gathered from the members' own records, and the series may have further members that aren't given here. A pair of members is compared in the methods that have both. The methods disagree on it if two put it in opposite orders, each by more than any stated margin, and it's otherwise too close to tell if one is within that margin. Signs are counted likewise. A percentage is null where the mean size is within the margin. Agreement between methods doesn't show that they're right.", "quantities": [{"quantity": "the threshold at 0 K of dissociative attachment, with the electron on what is lost, in eV", "methods_and_checks": ["A threshold is the least energy that an electron has to bring for the parts at rest, with no barrier or resonance calculated, and a negative one means that the step gives out energy. Single points in PySCF, in a triple-zeta basis with diffuse functions (quadruple zeta for CCSD(T)), on ωB97X-D3(BJ) structures, with a shared spin–orbit shift and, unless the value is vertical, zero-point energy. A member may never have been made. Each ion has the lowest form that any start reached. Other isomers weren't searched for, and may lie lower. Thresholds of attachment aren't checked against measurements."], "members": [{"member": "e⁻ + BH → B + H⁻", "ωB97M-V": 2.78, "PBE0-D3(BJ)": 2.76, "r²SCAN-D4": 2.61, "B2GP-PLYP-D3(BJ)": 2.89, "CCSD(T)": 2.78}, {"member": "e⁻ + BH(OH) → B(OH) + H⁻", "ωB97M-V": 1.46, "PBE0-D3(BJ)": 1.92, "r²SCAN-D4": 1.95, "B2GP-PLYP-D3(BJ)": 1.88, "CCSD(T)": 1.54}, {"member": "e⁻ + BH(OH)2 → B(OH)2 + H⁻", "ωB97M-V": 3.79, "PBE0-D3(BJ)": 3.74, "r²SCAN-D4": 3.61, "B2GP-PLYP-D3(BJ)": 3.94, "CCSD(T)": 3.8}], "agreement": {"margin": 0.05, "all methods": {"on_each_member's_sign": {"agree": 3, "disagree": 0}, "on_each_pair's_order": {"agree": 3, "disagree": 0}}, "PBE0-D3(BJ) against ωB97M-V": {"on_each_member's_sign": {"agree": 3, "disagree": 0}, "on_each_pair's_order": {"agree": 3, "disagree": 0}, "mean_difference": 0.13, "mean_absolute_difference_as_percent_of_the_mean_size": 6.6, "mean_absolute_difference_in_changes_between_members_as_percent_of_their_mean_size": 21.9}, "r²SCAN-D4 against ωB97M-V": {"on_each_member's_sign": {"agree": 3, "disagree": 0}, "on_each_pair's_order": {"agree": 3, "disagree": 0}, "mean_difference": 0.0467, "mean_absolute_difference_as_percent_of_the_mean_size": 10.5, "mean_absolute_difference_in_changes_between_members_as_percent_of_their_mean_size": 28.8}, "B2GP-PLYP-D3(BJ) against ωB97M-V": {"on_each_member's_sign": {"agree": 3, "disagree": 0}, "on_each_pair's_order": {"agree": 3, "disagree": 0}, "mean_difference": 0.227, "mean_absolute_difference_as_percent_of_the_mean_size": 8.5, "mean_absolute_difference_in_changes_between_members_as_percent_of_their_mean_size": 13.3}, "CCSD(T) against ωB97M-V": {"on_each_member's_sign": {"agree": 3, "disagree": 0}, "on_each_pair's_order": {"agree": 3, "disagree": 0}, "mean_difference": 0.03, "mean_absolute_difference_as_percent_of_the_mean_size": 1.1, "mean_absolute_difference_in_changes_between_members_as_percent_of_their_mean_size": 3.4}}}, {"quantity": "the threshold at 0 K of dissociative ionisation, in eV", "methods_and_checks": ["A threshold is the least energy that an electron has to bring for the parts at rest, with no barrier or resonance calculated, and a negative one means that the step gives out energy. Single points in PySCF, in a triple-zeta basis with diffuse functions (quadruple zeta for CCSD(T)), on ωB97X-D3(BJ) structures, with a shared spin–orbit shift and, unless the value is vertical, zero-point energy. A member may never have been made. Each ion has the lowest form that any start reached. Other isomers weren't searched for, and may lie lower. The check that follows covers only the members that are marked as within it. On 16 measured thresholds of dissociative ionisation (of halomethanes, three hydrides and three carbonyls), ωB97M-V is off by a mean of 0.25 eV (2.1%), which passes the limit of 3% that was set beforehand, as do its trends."], "members": [{"member": "e⁻ + BH → B⁺ + H + 2 e⁻", "ωB97M-V": 11.79, "PBE0-D3(BJ)": 11.99, "r²SCAN-D4": 12.05, "B2GP-PLYP-D3(BJ)": 11.86, "CCSD(T)": 11.73}, {"member": "e⁻ + BH(OH) → B(OH)⁺ + H + 2 e⁻", "ωB97M-V": 11.95, "PBE0-D3(BJ)": 11.99, "r²SCAN-D4": 11.98, "B2GP-PLYP-D3(BJ)": 11.92, "CCSD(T)": 12.02}, {"member": "e⁻ + BH(OH)2 → B(OH)2⁺ + H + 2 e⁻", "ωB97M-V": 11.19, "PBE0-D3(BJ)": 11.18, "r²SCAN-D4": 11.2, "B2GP-PLYP-D3(BJ)": 11.19, "CCSD(T)": 11.34}], "agreement": {"margin": 0.05, "all methods": {"on_each_member's_sign": {"agree": 3, "disagree": 0}, "on_each_pair's_order": {"agree": 2, "disagree": 1}}, "PBE0-D3(BJ) against ωB97M-V": {"on_each_member's_sign": {"agree": 3, "disagree": 0}, "on_each_pair's_order": {"agree": 2, "disagree": 0, "too_close_to_tell": 1}, "mean_difference": 0.0767, "mean_absolute_difference_as_percent_of_the_mean_size": 0.7, "mean_absolute_difference_in_changes_between_members_as_percent_of_their_mean_size": 27.6}, "r²SCAN-D4 against ωB97M-V": {"on_each_member's_sign": {"agree": 3, "disagree": 0}, "on_each_pair's_order": {"agree": 2, "disagree": 1}, "mean_difference": 0.1, "mean_absolute_difference_as_percent_of_the_mean_size": 0.9, "mean_absolute_difference_in_changes_between_members_as_percent_of_their_mean_size": 32.9}, "B2GP-PLYP-D3(BJ) against ωB97M-V": {"on_each_member's_sign": {"agree": 3, "disagree": 0}, "on_each_pair's_order": {"agree": 3, "disagree": 0}, "mean_difference": 0.0133, "mean_absolute_difference_as_percent_of_the_mean_size": 0.3, "mean_absolute_difference_in_changes_between_members_as_percent_of_their_mean_size": 13.2}, "CCSD(T) against ωB97M-V": {"on_each_member's_sign": {"agree": 3, "disagree": 0}, "on_each_pair's_order": {"agree": 3, "disagree": 0}, "mean_difference": 0.0533, "mean_absolute_difference_as_percent_of_the_mean_size": 0.8, "mean_absolute_difference_in_changes_between_members_as_percent_of_their_mean_size": 27.6}}}, {"quantity": "the threshold at 0 K of dissociative attachment, with the electron on what remains, in eV", "methods_and_checks": ["A threshold is the least energy that an electron has to bring for the parts at rest, with no barrier or resonance calculated, and a negative one means that the step gives out energy. Single points in PySCF, in a triple-zeta basis with diffuse functions (quadruple zeta for CCSD(T)), on ωB97X-D3(BJ) structures, with a shared spin–orbit shift and, unless the value is vertical, zero-point energy. A member may never have been made. Each ion has the lowest form that any start reached. Other isomers weren't searched for, and may lie lower. Thresholds of attachment aren't checked against measurements."], "members": [{"member": "e⁻ + BH → B⁻ + H", "ωB97M-V": 3.22, "PBE0-D3(BJ)": 2.88, "r²SCAN-D4": 2.72, "B2GP-PLYP-D3(BJ)": 3.18, "CCSD(T)": 3.24}, {"member": "e⁻ + BH(OH)2 → B(OH)2⁻ + H", "ωB97M-V": 3.99, "PBE0-D3(BJ)": 3.99, "r²SCAN-D4": 4.01, "B2GP-PLYP-D3(BJ)": 4.05, "CCSD(T)": 3.96}], "agreement": {"margin": 0.05, "all methods": {"on_each_member's_sign": {"agree": 2, "disagree": 0}, "on_each_pair's_order": {"agree": 1, "disagree": 0}}, "PBE0-D3(BJ) against ωB97M-V": {"on_each_member's_sign": {"agree": 2, "disagree": 0}, "on_each_pair's_order": {"agree": 1, "disagree": 0}, "mean_difference": -0.17, "mean_absolute_difference_as_percent_of_the_mean_size": 4.7, "mean_absolute_difference_in_changes_between_members_as_percent_of_their_mean_size": 44.2}, "r²SCAN-D4 against ωB97M-V": {"on_each_member's_sign": {"agree": 2, "disagree": 0}, "on_each_pair's_order": {"agree": 1, "disagree": 0}, "mean_difference": -0.24, "mean_absolute_difference_as_percent_of_the_mean_size": 7.2, "mean_absolute_difference_in_changes_between_members_as_percent_of_their_mean_size": 67.5}, "B2GP-PLYP-D3(BJ) against ωB97M-V": {"on_each_member's_sign": {"agree": 2, "disagree": 0}, "on_each_pair's_order": {"agree": 1, "disagree": 0}, "mean_difference": 0.01, "mean_absolute_difference_as_percent_of_the_mean_size": 1.4, "mean_absolute_difference_in_changes_between_members_as_percent_of_their_mean_size": 13.0}, "CCSD(T) against ωB97M-V": {"on_each_member's_sign": {"agree": 2, "disagree": 0}, "on_each_pair's_order": {"agree": 1, "disagree": 0}, "mean_difference": -0.005, "mean_absolute_difference_as_percent_of_the_mean_size": 0.7, "mean_absolute_difference_in_changes_between_members_as_percent_of_their_mean_size": 6.5}}}]}